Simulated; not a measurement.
{"formula": "Tl2TiF6", "space_group": "P-3m1", "property": "large polarons", "method": {"name": "r²SCAN, by Fröhlich's model and Feynman's solution of it, from the band masses, the Born charges and the vibrations at Γ", "program": "dft", "known_error": "In our tests on six simple semiconductors and halides, the electrons' coupling lay within 20% of the value that follows from measurements in five (listed by Devreese, arXiv:cond-mat/0004497) and was half of it in CuCl (whose measured phonon we took from memory), and holes, edges of d or f bands and compounds of Pb, Bi or Po weren't tested."}, "notes": ["Spin–orbit coupling is left out. Where an edge is made of the levels of Tl, other than s levels, it can change that carrier's mass severalfold, and the other values change with the mass.", "Masses are in electron masses, at the polar phonons' energy from each band edge, and α is the Fröhlich coupling. The model leaves out short-range forces, which can trap a carrier whatever its α.", "The remaining notes are on the crystal's structure and ground state.", "The gap of a halide in r²SCAN is typically 25 to 35% too narrow, by our tests."], "values": {"electron_frohlich_coupling": 18.8, "electron_polaron_binding_meV": null, "electron_polaron_mass_m_e": null, "hole_frohlich_coupling": null, "hole_polaron_binding_meV": null, "hole_polaron_mass_m_e": null, "mean_longitudinal_polar_phonon_meV": 29}, "structure": {"cell": {"a": 5.923, "c": 4.777}, "sites": [["Tl", "2d", "1/3", "2/3", 0.311], ["Ti", "1a", 0, 0, 0], ["F", "6i", 0.1515, 0.8485, 0.7797]], "relaxed_in": "r²SCAN", "starting_structure": "a calculated one from the Materials Project"}, "ground_state": {"method": "r²SCAN", "program": "dft", "energy_above_hull_meV_per_atom": 0, "magnetic_order": "none"}, "notes_on_the_results": {"notes": ["ε∞ is 3.11 and ε₀ is 24.0, and 1/ε∞ − 1/ε₀, as a mean over directions, is 0.280. The longitudinal polar modes that screen most lie between 14 and 79 meV. One mean stands for them only roughly.", "Electrons, at Γ: the conductivity mass is 8.1, and α uses ⟨√m⟩² = 8.3. Summed over the polar modes, α is 18.77, and with a mean phonon of 29 meV the length √(ħ/2mω) is 4.0 Å. The polaron is bound by 1170 meV, and its mass is 21000. The polaron's binding and mass count as no value, since so strongly coupled a carrier may well trap itself and hop, which a large polaron's model doesn't describe. At 0.66 Å⁻¹ from this edge the band is still within 0.05 eV of it, where even the heaviest fitted mass would put it 0.18 eV away. So the band is flatter along that way than the model takes it to be, or has another valley there, and these carriers' values are rough.", "Holes, at L: the conductivity mass is 1.5, and α uses ⟨√m⟩² = 1.6. Summed over the polar modes, α is 8.14, and with a mean phonon of 29 meV the length √(ħ/2mω) is 9.2 Å. The polaron is bound by 289 meV, and its mass is 70. The polaron's binding and mass are unsure, since so strongly coupled a carrier may well trap itself and hop, which a large polaron's model doesn't describe. None of these numbers for the holes counts as a value, since in r²SCAN another valley at M, or a flat stretch of the band, lies within 0.05 eV of their edge, and the model leaves that out."]}, "run_times": {"this_property": ["r²SCAN DFPT Γ-point phonons, permittivity and Born charges with their ground state (9 atoms, 80 k-points, further k-points of its own for the field's response): 17 s on 16 vCPUs (AMD EPYC).", "r²SCAN single point with band energies, 6 runs (9 atoms, 80 k-points): from 5 s (bands at 6 k-points) to 10 s (bands at 98 k-points) on 4 vCPUs (AMD EPYC), summing to 42 s.", "Together these used 7.3 vCPU-minutes."]}}